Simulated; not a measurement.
{"formula": "ScAgGa", "space_group": "C2/m", "property": "electric field gradients and quadrupole couplings", "method": {"name": "r²SCAN", "program": "dft", "known_error": "In our tests on 74 crystals, 83 quadrupole couplings of various elements lay typically 10% from the measured ones, and within 25% four times in five, though small ones can be far off."}, "notes": ["The gradients are for atoms at rest. Vzz is the tensor's principal value of largest size. A coupling is the size of eQVzz/h, for the isotope's tabulated quadrupole moment Q (Stone, IAEA, INDC(NDS)-0833, 2021)."], "caution": "Some of these results are doubtful; see the notes after them.", "structure": {"cell": {"a": 10.123, "b": 4.378, "c": 6.637, "beta": 130.68}, "sites": [["Sc", "4i", 0.0304, 0, 0.2765], ["Ag", "4i", 0.3275, 0, 0.8725], ["Ga", "4i", 0.3405, 0, 0.3103]], "relaxed_in": "r²SCAN", "starting_structure": "a guess, made by putting other elements into another crystal's structure, and relaxing or resizing it with learned potentials"}, "values": {"sites": {"Sc": {"Vzz_1e21_V_per_m2": -1.16, "asymmetry": 0.53, "isotope": "45Sc", "quadrupole_coupling_size_MHz": 6.18, "highest_NQR_line_MHz": 1.29}, "Ag": {"Vzz_1e21_V_per_m2": 6.94, "asymmetry": 0.34}, "Ga": {"Vzz_1e21_V_per_m2": 6.62, "asymmetry": 0.37, "Vzz_axis": "at 69° to its shortest bond (to Ga)", "isotope": "69Ga", "quadrupole_coupling_size_MHz": 27.4, "highest_NQR_line_MHz": 14.0}}}, "ground_state": {"method": "r²SCAN", "program": "dft", "energy_above_hull_meV_per_atom": 38, "magnetic_order": "none"}, "notes_on_the_results": {"notes": ["By Löwdin's projections, Ga's p orbital along the axis of Vzz holds 0.89 electrons, and the two across it 0.99 each on average. These counts move charge from anions to cations, so they compare only between sites with like neighbours, and to about 0.03 electron. In our tests an imbalance of under 0.2 electron followed the gradient poorly.", "At Sc and Ag, a coarser mesh of k-points may change the gradient by up to a quarter, or by 0.04 × 10²¹ V/m² where it is small.", "The remaining notes are on the crystal's structure and ground state.", "The crystal lies 38 meV per atom above another structure of this formula, one built by analogy with a form of CeAgGa, in space group Imm2."]}, "run_times": {"this_property": ["r²SCAN single point with electric field gradients, 2 runs (6 atoms): 9 s (1,792 k-points) and 43 s (3,600 k-points) on 16 vCPUs.", "r²SCAN single point (6 atoms, 768 k-points): 51 s on 4 vCPUs (Intel Xeon).", "Together these used 17 vCPU-minutes."]}}